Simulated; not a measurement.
{"formula": "Rb2Se2O7", "space_group": "C2/c", "property": "dielectric response", "method": {"name": "r²SCAN perturbation theory, at 0 K", "program": "dft", "known_error": "In our tests against measurements, in r²SCAN, electronic permittivities of main-group and closed-shell compounds were typically 4% too high (65 crystals), and static ones under 20 were 4% off (85, mostly measured at room temperature)."}, "notes": ["The indices and the reflectance, at normal incidence, hold well below the gap and above the vibrations, and the polarisability is by Clausius and Mossotti's relation. A single permittivity is a mean over directions, and the single index and the reflectance follow from the mean electronic permittivity. The principal indices are listed lowest first, and the birefringence is their spread.", "Tensors have x along a and y in the plane of a and b, and a Born tensor is that of the atom at its site's listed position, with a row for each direction of the field. An element's sites are numbered in the structure's order.", "The listed frequencies are harmonic, at Γ and transverse, with each degenerate set given once. Stability away from Γ wasn't calculated.", "The remaining notes are on the crystal's structure and ground state.", "The gap in r²SCAN is typically 20 to 30% too narrow, by our tests."], "caution": "Some of these results are doubtful; see the notes after them.", "values": {"static_permittivity": 5.79, "electronic_permittivity": 2.46, "ionic_permittivity": 3.33, "refractive_index": 1.57, "principal_refractive_indices": [1.549, 1.552, 1.609], "birefringence": 0.06, "reflectance_below_the_gap": 0.049, "electronic_polarisability_Å3_per_formula_unit": 15.7, "static_permittivity_tensor": [[6.81, 0, 0.37], [0, 5.23, 0], [0.37, 0, 5.34]], "electronic_permittivity_tensor": [[2.54, 0, 0.08], [0, 2.4, 0], [0.08, 0, 2.46]], "born_charges_e": [{"site": "Rb", "mean": 1.32, "tensor": [[1.27, -0.08, -0.1], [-0.12, 1.36, 0.02], [-0.05, -0.05, 1.32]]}, {"site": "Se", "mean": 3.11, "tensor": [[3.42, -0.59, 0.4], [0.17, 2.74, 0.15], [0.3, -0.41, 3.16]]}, {"site": "O1", "mean": -1.59, "tensor": [[-2.35, 0, -1.12], [0, -0.91, 0], [-1.04, 0, -1.5]]}, {"site": "O2", "mean": -1.2, "tensor": [[-1.03, -0.05, 0.14], [-0.19, -1.11, 0.28], [0.29, 0.44, -1.47]]}, {"site": "O3", "mean": -1.21, "tensor": [[-1.22, 0.32, 0.35], [0.14, -1.16, -0.29], [0.21, -0.15, -1.26]]}, {"site": "O4", "mean": -1.21, "tensor": [[-1.27, -0.36, -0.23], [-0.37, -1.37, -0.24], [-0.23, -0.24, -0.99]]}], "infrared_active_frequencies_cm-1": [45, 49, 67, 72, 85, 87, 95, 99, 118, 122, 139, 153, 217, 231, 234, 327, 335, 362, 369, 375, 387, 409, 539, 610, 879, 898, 931, 934, 954, 958], "permittivity_that_each_adds": [0.25, 0.06, 0.26, 0.62, 0.04, 0.42, 0.25, 0.17, 0.18, 0.11, 0.06, 0.02, 0.0, 0.01, 0.01, 0.06, 0.35, 0.02, 0.04, 0.04, 0.04, 0.0, 0.03, 0.15, 0.01, 0.0, 0.07, 0.0, 0.05, 0.01], "other_optical_frequencies_cm-1": [20, 38, 51, 60, 64, 64, 69, 77, 82, 86, 107, 112, 126, 132, 146, 216, 224, 226, 318, 353, 364, 373, 375, 396, 418, 544, 613, 880, 900, 927, 939, 953, 955], "highest_polar_longitudinal_frequency_cm-1": 986}, "structure": {"cell": {"a": 13.161, "b": 7.807, "c": 7.807, "beta": 94.01}, "sites": [["Rb", "8f", 0.1453, 0.1457, 0.3601], ["Se", "8f", 0.1046, 0.3232, 0.8645], ["O", "4e", 0, 0.5656, 0.25], ["O", "8f", 0.0561, 0.2066, 0.0101], ["O", "8f", 0.1574, 0.2062, 0.7239], ["O", "8f", 0.1729, 0.4837, 0.9343]], "relaxed_in": "r²SCAN", "starting_structure": "a calculated one from the Materials Project"}, "ground_state": {"method": "r²SCAN", "program": "dft", "energy_above_hull_meV_per_atom": 0, "magnetic_order": "none"}, "notes_on_the_results": {"notes": ["Of the 3.33 that the ions add to the mean permittivity, 0.62 comes from the vibration at 72 cm⁻¹ (kinetic energy 60% O, 30% Rb and 10% Se), 0.42 from that at 87 cm⁻¹ (64% Rb, 20% Se and 16% O) and 0.35 from that at 335 cm⁻¹ (72% O and 28% Se). The lowest vibration that adds 0.1 or more is at 45 cm⁻¹ (51% Rb, 26% O and 23% Se), and adds 0.25. The polar vibrations' mean frequency, weighted by what each adds and taken over inverse squares, is 85 cm⁻¹.", "The lowest optical vibration's kinetic energy is 39% Rb, 34% O and 27% Se, and the highest one's 77% O and 23% Se.", "The lowest vibration at Γ, at 20 cm⁻¹, is too near zero to tell whether the crystal would distort.", "The structure's symmetry forbids piezoelectricity.", "The remaining notes are on the crystal's structure and ground state.", "Learned potentials relaxed some other structures of this formula and put them higher, and DFT didn't calculate them, so one may still be lower."]}, "run_times": {"this_property": ["r²SCAN DFPT Γ-point phonons, permittivity and Born charges with their ground state (22 atoms, 24 k-points, further k-points of its own for the field's response): 50 s on 16 vCPUs (AMD EPYC)."]}}